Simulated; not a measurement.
{"formula": "C6H15CdN9O3", "space_group": "Cc", "property": "relaxed structure and formation energy", "method": {"name": "r²SCAN+rVV10", "program": "dft", "known_error": "On molecular and organic crystals with hydrogen in our tests, none with a Hubbard U, it put 14 formation energies 0.1 eV per atom below their measured enthalpies, and made volumes 5% too small, on average. Its competing phases and elements may have used any of our builds. Put on one zero, their energies agreed within 0.13 meV per atom in nine of ten, but about one magnetic run in fifty ended in another state."}, "notes": ["The hull is built from a list of measured and predicted phases of these elements, in the same method. Most of those were relaxed by a learned potential and then loosely by DFT, which in a few left the potential's cell as it was.", "The formation energy leaves out zero-point energy, which matters with so much hydrogen, and in our tests those of compounds rich in N–H bonds lay 0.06 to 0.19 eV per atom below their measured enthalpies.", "The cohesive energy is relative to free atoms, and not to free molecules.", "An organic compound can lie far above the hull and still keep, since its bonds change only over high barriers.", "The groups are judged by their atoms' distances, and leave out bonds to metals.", "A label such as C1 counts that element's sites, in the structure's order.", "The formation energy is relative to hcp Cd, graphite, O₂ molecules, N₂ molecules and H₂ molecules.", "Our list of phases has no other structure of this formula, so none was compared.", "In a crystal of molecules, the gap in r²SCAN+rVV10 was typically 35 to 45% narrower than by G₀W₀ in our tests."], "structure": {"cell": {"a": 13.029, "b": 7.566, "c": 12.29, "beta": 98.97}, "sites": [["Cd", "4a", 0.008, 0.1494, -0.0029], ["C", "4a", 0.0014, 0.5074, 0.8098], ["C", "4a", 0.0639, 0.463, 0.4202], ["C", "4a", 0.3038, 0.3566, 0.3102], ["C", "4a", 0.3045, 0.4423, 0.81], ["C", "4a", 0.3341, 0.3545, 0.9185], ["C", "4a", 0.3979, 0.0858, 0.3112], ["O", "4a", 0.1158, 0.0206, 0.8716], ["O", "4a", 0.1224, 0.0159, 0.1431], ["O", "4a", 0.3747, 0.2052, 0.5846], ["N", "4a", 0.0807, 0.4189, 0.0025], ["N", "4a", 0.1121, 0.3129, 0.4525], ["N", "4a", 0.1402, 0.4983, 0.0866], ["N", "4a", 0.1591, 0.3411, 0.5563], ["N", "4a", 0.2929, 0.2038, 0.9474], ["N", "4a", 0.3459, 0.1622, 0.0465], ["N", "4a", 0.4156, 0.2829, 0.0779], ["N", "4a", 0.4094, 0.406, 0.9988], ["N", "4a", 0.4085, 0.2784, 0.3248], ["H", "4a", 0.0468, 0.4334, 0.7571], ["H", "4a", 0.114, 0.0117, 0.2211], ["H", "4a", 0.1203, 0.1041, 0.3984], ["H", "4a", 0.1352, 0.1064, 0.6241], ["H", "4a", 0.1843, 0.0787, 0.8966], ["H", "4a", 0.2273, 0.3959, 0.7743], ["H", "4a", 0.2649, 0.3072, 0.3764], ["H", "4a", 0.2589, 0.312, 0.2321], ["H", "4a", 0.305, 0.2546, 0.5808], ["H", "4a", 0.3645, 0.0763, 0.5772], ["H", "4a", 0.346, 0.0562, 0.2345], ["H", "4a", 0.3565, 0.3956, 0.7538], ["H", "4a", 0.3606, 0.0362, 0.3784], ["H", "4a", 0.4443, 0.323, 0.2618], ["H", "4a", 0.4867, 0.1359, 0.77]], "relaxed_in": "r²SCAN+rVV10", "before_relaxation": {"source": "a measured one from the Crystallography Open Database", "space_group": "Cc", "cell": {"a": 13.477, "b": 7.585, "c": 12.915, "beta": 99.54}, "sites": [["Cd", "4a", 0, 0.1403, 0], ["C", "4a", 0.0014, 0.4968, 0.8163], ["C", "4a", 0.0627, 0.4751, 0.4229], ["C", "4a", 0.3085, 0.3675, 0.3102], ["C", "4a", 0.3097, 0.4327, 0.812], ["C", "4a", 0.3308, 0.3479, 0.9185], ["C", "4a", 0.4005, 0.0945, 0.3144], ["O", "4a", 0.1076, 0.0133, 0.8815], ["O", "4a", 0.1187, 0.0356, 0.1365], ["O", "4a", 0.3708, 0.2155, 0.5845], ["N", "4a", 0.0716, 0.4096, 0.0017], ["N", "4a", 0.1176, 0.3336, 0.4512], ["N", "4a", 0.135, 0.4815, 0.082], ["N", "4a", 0.163, 0.3642, 0.5512], ["N", "4a", 0.2849, 0.2053, 0.9456], ["N", "4a", 0.3302, 0.1692, 0.0448], ["N", "4a", 0.3999, 0.2859, 0.0763], ["N", "4a", 0.4016, 0.4013, 0.997], ["N", "4a", 0.409, 0.2868, 0.3319], ["H", "4a", 0.0409, 0.4275, 0.7748], ["H", "4a", 0.118, 0.045, 0.2052], ["H", "4a", 0.119, 0.095, 0.3935], ["H", "4a", 0.142, 0.074, 0.6305], ["H", "4a", 0.158, 0.078, 0.8935], ["H", "4a", 0.2449, 0.391, 0.7764], ["H", "4a", 0.2694, 0.3257, 0.3619], ["H", "4a", 0.275, 0.3284, 0.2418], ["H", "4a", 0.3101, 0.251, 0.5795], ["H", "4a", 0.354, 0.109, 0.5785], ["H", "4a", 0.3586, 0.0729, 0.2469], ["H", "4a", 0.36, 0.3925, 0.7717], ["H", "4a", 0.3672, 0.0428, 0.3681], ["H", "4a", 0.441, 0.328, 0.2815], ["H", "4a", 0.4893, 0.1107, 0.7823]]}}, "values": {"formation_energy_eV_per_atom": -0.277, "energy_above_hull_meV_per_atom": 181, "cohesive_energy_eV_per_atom": 4.23, "band_gap_eV": 4.68, "gap_is_direct": false, "least_direct_gap_eV": 4.7, "density_g_per_cm3": 2.07, "volume_Å3_per_atom": 8.8, "magnetic_order": "none", "covalent_groups_of_non_metals_per_formula_unit": {"C6H9N9": 1, "H2O": 3}, "dimensions_of_bonding": 0, "is_polar": true, "nearest_neighbours_Å": {"O–H": 0.98, "N–H": 1.02, "C–H": 1.09, "N–N": 1.3, "C–N": 1.33, "Cd–N": 2.24}, "neighbours": {"Cd": "3 N (1 at 2.24, 1 at 2.25 and 1 at 2.37 Å) and 3 O (1 at 2.37, 1 at 2.44 and 1 at 2.45 Å) [CdN₃O₃ octahedron, angles 79 to 105°]", "C1 and C4": "2 H at 1.09 to 1.10 Å (105° apart) and 2 C at 1.49 to 1.52 Å (C–C–C 115 to 116°)", "C2 and C5": "2 N at 1.33 to 1.34 Å (109° apart) and 1 C at 1.49 Å", "C3 and C6": "2 H at 1.09 to 1.10 Å (107 to 108° apart), 1 N at 1.47 Å and 1 C at 1.52 Å (N–C–C 113°)", "O1, O2 and O3": "2 H at 0.98 to 1.00 Å (105 to 108° apart) and 1 Cd at 2.37 to 2.45 Å", "N1 and N8": "1 N at 1.33 to 1.34 Å, 1 C at 1.34 Å (N–N–C 107°) and 1 Cd at 2.24 to 2.25 Å", "N2 and N5": "1 C at 1.33 Å and 1 N at 1.34 Å (C–N–N 106°)", "N3, N4, N6 and N7": "2 N at 1.30 to 1.34 Å (108 to 110° apart)", "N9": "1 H at 1.02 Å, 2 C at 1.47 Å (C–N–C 108°) and 1 Cd at 2.37 Å", "H1, H6, H7, H8, H11, H12, H13 and H15": "1 C at 1.09 to 1.10 Å", "H2": "1 O at 0.98 Å, facing 1 O at 1.86 Å (O–H···O 171°)", "H3 and H5": "1 O at 1.00 Å, facing 1 N at 1.72 to 1.74 Å (O–H···N 172°)", "H4": "1 O at 0.98 Å, facing 1 N at 2.01 Å (O–H···N 169°)", "H9 and H10": "1 O at 0.98 to 0.99 Å, facing 1 N at 1.85 to 1.99 Å (O–H···N 173°)", "H14": "1 N at 1.02 Å, facing 1 N at 2.25 Å (N–H···N 134°)"}, "lowest_mixture_of_other_formulas": [{"formula": "C3H6N6", "space_group": "P2_1/c", "share_of_atoms": 0.441, "formation_energy_eV_per_atom": -0.23}, {"formula": "NH4CH2O2N", "space_group": "Ibam", "share_of_atoms": 0.324, "formation_energy_eV_per_atom": -0.731, "structure_is_from": "the Materials Project"}, {"formula": "NH3", "space_group": "P2_13", "share_of_atoms": 0.118, "formation_energy_eV_per_atom": -0.365, "structure_is_from": "the Materials Project"}, {"formula": "CdO", "space_group": "Fm-3m", "share_of_atoms": 0.059, "formation_energy_eV_per_atom": -1.313, "structure_is_from": "the Materials Project"}, {"formula": "C", "share_of_atoms": 0.059}], "energy_above_that_mixture_meV_per_atom": 181}, "measured": ["Measured at an unlisted temperature: a = 13.477 Å, b = 7.585 Å, c = 12.915 Å and β = 99.54° (Wang et al., CrystEngComm, 2016; COD 7225979). The relaxed volume is 8.1% smaller. In the measured cell, the relaxed fractional coordinates put every atom but H within 0.22 Å of its measured place, and every H within 0.36 Å. A measured place of H is often rough, above all where it was found with X-rays, which hardly see H and put it too near the atom that it is bonded to.", "Measured: volume 9.57 Å³/atom (296 K, diffraction)."], "notes_on_the_results": {"notes": ["DFT reaches this structure both by itself and after a learned potential has taken the relaxation's first steps. No distortion of lower symmetry was looked for, except any that an order of spins or orbitals brings, so the crystal may be unstable against one.", "Its volume ends 8% smaller than in the measured structure from which it began. The calculation leaves out thermal and zero-point expansion.", "The strongest bonds, judged by their lengths, form separate CdC₆O₃N₉H₁₅ groups, and the shortest contact between those is N–H at 1.72 Å. Between atoms other than H it is O–N at 2.71 Å.", "No moments survive from a start with parallel spins.", "The band gap is indirect, from the zone-boundary point k = (1, 0, 0) to a point near k = (1, 0.27, 0). At their nearest, the two edges' k-points lie 0.22 Å⁻¹ apart. The least direct gap lies at a point near k = (1, 0.2, 0). Here k is in the reciprocal axes of the conventional cell."]}, "run_times": {"relaxation_and_ground_state": ["The learned potential PET-MAD, first guess at the structure, which DFT may not use (68 atoms): 26 s on 4 vCPUs (Intel Xeon).", "r²SCAN+rVV10 single point (68 atoms, 18 k-points, spin-polarised): 90 s on 4 vCPUs (Intel Xeon 6975P-C).", "r²SCAN+rVV10 single point (68 atoms, 18 k-points, spin-polarised): 29 s on 16 vCPUs (Intel Xeon).", "r²SCAN+rVV10 relaxation, 3 runs (68 atoms): from 58 s (15 k-points, 7 steps) to 2.7 min (18 k-points, 12 steps) on 4 vCPUs, summing to 5.2 min.", "r²SCAN+rVV10 relaxation (68 atoms, 75 k-points, 2 steps): 4 s on one H100 GPU.", "r²SCAN+rVV10 single point with band energies, 2 runs (68 atoms, 18 k-points): 4 s (bands at 42 k-points) and 4 s (bands at 56 k-points) on one H100 GPU.", "Together these used 36 vCPU-minutes and 12 s of an H100."]}}